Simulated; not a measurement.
{"title": "Cl* + H* → HCl(g), at neighbouring atoms of two dimers in one row (Ge–Cl and Ge–H) on Ge(001)-2×1, with one B atom as the first atom's partner in its dimer", "sort": "recombinative desorption", "process": "epitaxy on Ge from the vapour, or its doping, pretreatment or contamination", "equation": "Cl* + H* → HCl(g)", "surface": "Ge(001)-2×1, with one B atom as the first atom's partner in its dimer: rows of dimers, eight to a cell. It is clean but for the reacting site. The site is neighbouring atoms of two dimers in one row (Ge and Ge), of which the first bears Cl and the second H. In the equation, * marks a group on the surface.", "series": [{"series": "recombinative desorption, as the crystal changes (reaction: Cl* + H* → HCl(g); face: (001)-2×1; cover of the other sites: none; site: neighbouring atoms of two dimers in one row; a guest atom: with one B atom as the first atom's partner in its dimer)", "what_changes": "the crystal", "here": "Ge, at neighbouring atoms of two dimers in one row (Ge–Cl and Ge–H)"}, {"series": "recombinative desorption, as a guest atom changes (reaction: Cl* + H* → HCl(g); crystal: Ge; face: (001)-2×1; cover of the other sites: none; at neighbouring atoms of two dimers in one row (Ge–Cl and Ge–H))", "what_changes": "a guest atom", "here": "with one B atom as the first atom's partner in its dimer"}, {"series": "recombinative desorption, as the reaction changes (crystal: Ge; face: (001)-2×1; cover of the other sites: none; site: neighbouring atoms of two dimers in one row; a guest atom: with one B atom as the first atom's partner in its dimer)", "what_changes": "the reaction", "here": "Cl* + H* → HCl(g), at neighbouring atoms of two dimers in one row (Ge–Cl and Ge–H)"}, {"series": "recombinative desorption, as the cover of the other sites changes (reaction: Cl* + H* → HCl(g); crystal: Ge; face: (001)-2×1; a guest atom: with one B atom as the first atom's partner in its dimer; at neighbouring atoms of two dimers in one row (Ge–Cl and Ge–H))", "what_changes": "the cover of the other sites", "here": "none"}], "method": {"slab": "The slab has 7 atomic layers, and was built at the bulk's r²SCAN+rVV10 lattice constants. Its lowest two layers are held, as is the underside's ending of H. The top's reconstruction and cover were chosen, and weren't tested against others. For this record DFT relaxed all but the 64 held atoms of the slab's 146 (BGe₁₁₁H₃₃Cl), in a periodic cell of 16.00 by 16.00 Å at 90° (2.56 nm²) that is 25 Å high.", "dft": "Plane-wave PAW DFT in our DFT code, with a cutoff of 510 eV (around which the plane waves fade out), the single k-point (0.25, 0.25), Gaussian smearing of 0.02 eV and a dipole correction. Each gas is one molecule in a box, at the same cutoff. Structures were converged on r²SCAN+rVV10's own forces, to 0.03 eV/Å unless a doubt says otherwise, by our optimiser, in which a learned potential only chooses the next point. Each energy is then a single point with a search for lower electronic states, magnetic ones included. The values in HSE06-D3(BJ), rev-vdW-DF2 and RPBE are such single points on r²SCAN+rVV10's structures, and not those methods' own minima or saddles. RPBE has no dispersion term, so can put a state that dispersion binds, as it does a large adsorbed molecule, far too high.", "search": "Paths were searched with the potential PET-MAD (PET-MAD-S 1.6, learned from r²SCAN without spin), with D3(BJ) added. From 1 choice of reacting atoms it relaxed 95 poses with the bonds half made, tried to climb from 1 of them to saddles, and drove the bonds from 10 other starts, and found 11 paths, repeats included. One of the lowest paths was then tried in DFT. Each saddle has a negative curvature in DFT, and was followed down on both sides. A lower path, or another reaction altogether, may exist.", "zero_point_terms": "They are harmonic, from the vibrations of 9 atoms at and around the reacting bonds, with all the others held. Each is for r²SCAN+rVV10's own states, and needn't suit a method whose value is between others.", "warnings": "The optimiser's points go through the program's interface for dynamics, which can warn of a trajectory's energy whenever the search jumps to an unrelated structure. A real change of electronic state at a given structure shows against its single point, and is then listed as a doubt."}, "known_errors": ["This sort of step missed our check against measurements. Against 6 measured barriers to the desorption of H₂ from Si, Ge and diamond, and of HCl and HBr from Ge, with zero-point terms added and the lowest of our mechanisms for each, r²SCAN+rVV10 was off by 0.33 eV on average (15% of their mean size), and too high in 4. On the same structures the error was 0.34 eV (15%) in HSE06-D3(BJ), 0.43 eV (19%) in rev-vdW-DF2, 0.49 eV (21%) in RPBE. Of 8 differences over 0.3 eV between those cases, r²SCAN+rVV10 had the right sign in 8, and was off by 0.63 eV (39%) on average. Most of the references rest on desorption peaks with an assumed prefactor, and are uncertain by about 15%. The largest misses, on diamond, are each for one mechanism. ", "In 94 random steps of this kind, a second search with two to four times the tries found a path more than 0.1 eV lower, or one with no barrier, in 6, where barriers averaged 1.0 eV. Six slower ones hadn't ended, and neither search can find a mechanism that wasn't among its routes.", "On our structures, mostly of non-metals, VASP's single points repeated 133 of r²SCAN+rVV10's barriers to 0.008 eV on average (1% of their mean size), and 159 reaction energies to 0.012 eV (1%). A finer k-mesh moved such values by under 0.01 eV on average (under 1%), and by 0.17 eV at most.", "Energies are electronic ones, extrapolated to no smearing, with no zero-point, thermal or entropy terms and no spin–orbit coupling. They hold for this slab and coverage, and the slab's size wasn't varied for this case."], "reacting_bonds": {"site_and_mechanism": "the two groups join and leave", "bonds_to_form": ["Cl146–H145"], "bonds_to_break": ["Ge15–H145"], "bonds_free_to_break_or_stay": ["Ge11–Cl146"]}, "outcome": "One saddle was found on the path. The path's largest rise is from the surface before the step to the products apart.", "values": [{"quantity": "barrier", "definition": "The energy of the saddle less that of the surface before the step.", "eV": {"r²SCAN+rVV10": 1.66, "HSE06-D3(BJ)": 1.72, "rev-vdW-DF2": 1.39, "RPBE": 1.44}, "agreement": "The slab's 3 methods with dispersion span 0.33 eV, or 20% of r²SCAN+rVV10's value.", "zero_point_term_to_add_eV": {"r²SCAN+rVV10": -0.09}}, {"quantity": "reverse barrier", "definition": "The energy of the saddle less that of the path's end.", "eV": {"r²SCAN+rVV10": 0.1, "HSE06-D3(BJ)": 0.23, "rev-vdW-DF2": 0.17, "RPBE": 0.28}, "agreement": "The slab's 3 methods with dispersion span 0.13 eV.", "zero_point_term_to_add_eV": {"r²SCAN+rVV10": -0.07}}, {"quantity": "largest rise", "definition": "Each method's own largest rise from one state to a later one, between the reactants and the products, among the states that it calculated. In r²SCAN+rVV10 it's from the surface before the step to the products apart.", "eV": {"r²SCAN+rVV10": 1.8, "HSE06-D3(BJ)": 1.76, "rev-vdW-DF2": 1.42, "RPBE": 1.44}, "agreement": "The slab's 3 methods with dispersion span 0.38 eV, or 21% of r²SCAN+rVV10's value.", "zero_point_term_to_add_eV": {"r²SCAN+rVV10": -0.06}}, {"quantity": "reaction energy", "definition": "The energy of the products apart less that of the surface before the step. It's negative where the step releases energy. The surface after is the lowest of 3 relaxed forms.", "eV": {"r²SCAN+rVV10": 1.8, "HSE06-D3(BJ)": 1.76, "rev-vdW-DF2": 1.42, "RPBE": 1.15}, "agreement": "The slab's 3 methods with dispersion agree on the sign, and span 0.38 eV, or 21% of r²SCAN+rVV10's value. RPBE, without dispersion, has the same sign as r²SCAN+rVV10.", "zero_point_term_to_add_eV": {"r²SCAN+rVV10": -0.06}}, {"quantity": "reaction energy before anything leaves", "definition": "The energy of the path's end less that of the surface before the step.", "eV": {"r²SCAN+rVV10": 1.56, "HSE06-D3(BJ)": 1.49, "rev-vdW-DF2": 1.22, "RPBE": 1.16}, "agreement": "The slab's 3 methods with dispersion agree on the sign, and span 0.34 eV, or 22% of r²SCAN+rVV10's value. RPBE, without dispersion, has the same sign as r²SCAN+rVV10.", "zero_point_term_to_add_eV": {"r²SCAN+rVV10": -0.03}}, {"quantity": "desorption energy of what leaves", "definition": "The energy of the products apart less that of the path's end. It includes the surface's relaxation afterwards, and no barrier to it was searched for.", "eV": {"r²SCAN+rVV10": 0.24, "HSE06-D3(BJ)": 0.28, "rev-vdW-DF2": 0.2, "RPBE": -0.01}, "agreement": "The slab's 3 methods with dispersion agree on the sign, and span 0.08 eV, or 33% of r²SCAN+rVV10's value.", "zero_point_term_to_add_eV": {"r²SCAN+rVV10": -0.03}}], "rate_constants": {"about": "log₁₀ of rates in s⁻¹ over one saddle at one site, by harmonic transition-state theory. Each takes its method's energies, and r²SCAN+rVV10's quantum vibrations of the atoms that the zero-point terms cover, with those under 50 cm⁻¹ raised to that. The spread is that of the methods with dispersion. It isn't the whole error, since tunnelling, other paths, anharmonic motion and the other atoms' entropy are left out. None is given where a barrier is too low for the theory, or from a molecule that the method binds by under 3kT. They haven't been checked against measurements, and aren't rates of growth or etching.", "tables": [{"of": "From the surface before the step over the saddle. The products lie above this saddle, so the whole step can be far slower.", "rates": [{"celsius": 300, "log10_per_second": {"r²SCAN+rVV10": -0.9, "HSE06-D3(BJ)": -1.4, "rev-vdW-DF2": 1.6, "RPBE": 1.1}, "spread_in_decades": 3.0}, {"celsius": 400, "log10_per_second": {"r²SCAN+rVV10": 1.2, "HSE06-D3(BJ)": 0.8, "rev-vdW-DF2": 3.3, "RPBE": 2.9}, "spread_in_decades": 2.5}, {"celsius": 500, "log10_per_second": {"r²SCAN+rVV10": 2.8, "HSE06-D3(BJ)": 2.4, "rev-vdW-DF2": 4.6, "RPBE": 4.2}, "spread_in_decades": 2.2}]}, {"of": "Backwards from the path's end over the saddle. The molecule can desorb instead, so this doesn't rank gases by how readily they react.", "rates": [{"celsius": 300, "log10_per_second": {"r²SCAN+rVV10": 11.4, "HSE06-D3(BJ)": 10.3, "rev-vdW-DF2": 10.9, "RPBE": null}, "spread_in_decades": 1.1}, {"celsius": 400, "log10_per_second": {"r²SCAN+rVV10": 11.5, "HSE06-D3(BJ)": 10.5, "rev-vdW-DF2": null, "RPBE": null}}, {"celsius": 500, "log10_per_second": {"r²SCAN+rVV10": 11.5, "HSE06-D3(BJ)": 10.7, "rev-vdW-DF2": null, "RPBE": null}}]}]}, "states": {"about": "All of these are r²SCAN+rVV10's, unless a key names another method. An atom's number is its place in the cell, and a bonded neighbour is any atom within about 1.3 times the sum of the covalent radii, which at a saddle can be a mere contact. Energies count from the surface before the step, with any arriving gas far away. An imaginary wavenumber is from DFT's curvature along a direction that the optimiser's model gave, so its size is a lower limit. Stiff vibrations are the harmonic ones above 1300 cm⁻¹, of the atoms around the reacting bonds alone. Bader's charges are left out where their basins were doubtful, and on a slab with covalent bonds between like atoms, where their signs can mislead. Löwdin's are on another scale, and are too positive by the electrons that their orbitals miss, as their mean shows. Atoms' moments are Hirshfeld's. A slab's gap and edges are those of the whole thin slab at its k-points, surface states and underside included, so they aren't the material's own. Those points omit Γ, so they can overstate even the slab's gap, and serve only to compare states. Where a molecule has no bound empty level, its LUMO is a state of its box. The dipole is the whole cell's, and is positive where its positive end is on top.", "in_order": [{"state": "the surface before the step", "is": "a minimum", "energy_eV": 0.0, "lengths_Å": {"Cl146–H145": 4.07, "Ge15–H145": 1.54, "Ge11–Cl146": 2.19}, "stiff_vibrations_per_cm": [2066], "bonded_neighbours_Å": {"Ge11": "B12 2.13, Cl146 2.19, Ge27 2.46, Ge23 2.47", "Ge15": "H145 1.54, Ge27 2.44, Ge31 2.46, Ge16 2.51", "H145": "Ge15 1.54", "Cl146": "Ge11 2.19"}, "loewdin_charges_e": {"Ge11": 0.42, "Ge15": 0.12, "H145": -0.01, "Cl146": -0.27, "mean of all atoms": 0.03}, "moments_muB": {"cell": 1.0, "Ge16": 0.52}, "gap_eV": {"r²SCAN+rVV10": 0.63, "HSE06-D3(BJ)": 0.95}, "band_edges_from_the_vacuum_eV": {"r²SCAN+rVV10": {"highest_filled": -5.14, "lowest_empty": -4.51}, "HSE06-D3(BJ)": {"highest_filled": -5.22, "lowest_empty": -4.27}}, "dipole_e_Å": -0.29}, {"state": "the path's start", "is": "a minimum", "energy_eV": 0.0, "lengths_Å": {"Cl146–H145": 4.06, "Ge15–H145": 1.54, "Ge11–Cl146": 2.19}}, {"state": "the saddle", "is": "a saddle", "energy_eV": 1.66, "lengths_Å": {"Cl146–H145": 1.49, "Ge15–H145": 1.94, "Ge11–Cl146": 2.61}, "angles_deg": {"Ge15–H145–Cl146": 158, "Ge11–Cl146–H145": 93}, "imaginary_wavenumber_per_cm": 303, "bonded_neighbours_Å": {"Ge11": "B12 2.07, Ge27 2.46, Ge23 2.49, Cl146 2.61", "Ge15": "H145 1.94, Ge27 2.48, Ge16 2.51, Ge31 2.51", "H145": "Cl146 1.49, Ge15 1.94", "Cl146": "H145 1.49, Ge11 2.61"}, "loewdin_charges_e": {"Ge11": 0.34, "Ge15": -0.11, "H145": 0.16, "Cl146": -0.15, "mean of all atoms": 0.03}, "moments_muB": {"cell": 1.0, "B12": 0.35, "Ge16": 0.13, "Ge8": 0.12}, "gap_eV": {"r²SCAN+rVV10": 0.31, "HSE06-D3(BJ)": 0.54}, "dipole_e_Å": -0.13}, {"state": "the path's end", "is": "a minimum", "energy_eV": 1.56, "lengths_Å": {"Cl146–H145": 1.31, "Ge15–H145": 2.4, "Ge11–Cl146": 3.44}, "stiff_vibrations_per_cm": [2440], "bonded_neighbours_Å": {"Ge11": "B12 2.04, Ge27 2.45, Ge23 2.45", "Ge15": "Ge27 2.51, Ge31 2.51, Ge16 2.52", "H145": "Cl146 1.31", "Cl146": "H145 1.31"}, "loewdin_charges_e": {"Ge11": 0.26, "Ge15": -0.13, "H145": 0.23, "Cl146": -0.19, "mean of all atoms": 0.03}, "moments_muB": {"cell": 1.0, "Ge11": 0.27, "B12": 0.24}, "gap_eV": {"r²SCAN+rVV10": 0.45, "HSE06-D3(BJ)": 0.73}, "dipole_e_Å": -0.22}, {"state": "the surface after the step", "is": "a minimum", "bonded_neighbours_Å": {"Ge11": "B12 2.05, Ge27 2.45, Ge23 2.45", "Ge15": "Ge27 2.51, Ge16 2.52, Ge31 2.53"}, "loewdin_charges_e": {"Ge11": 0.2, "Ge15": -0.08, "mean of all atoms": 0.03}, "moments_muB": {"cell": 1.0, "Ge11": 0.34, "B12": 0.18}, "gap_eV": {"r²SCAN+rVV10": 0.49, "HSE06-D3(BJ)": 0.75}, "band_edges_from_the_vacuum_eV": {"r²SCAN+rVV10": {"highest_filled": -4.86, "lowest_empty": -4.37}, "HSE06-D3(BJ)": {"highest_filled": -4.89, "lowest_empty": -4.14}}, "dipole_e_Å": -0.07}, {"state": "the leaving gas", "is": "a molecule of HCl", "lengths_Å": {"Cl146–H145": 1.28}, "stiff_vibrations_per_cm": [2973], "bonded_neighbours_Å": {"H145": "Cl146 1.28", "Cl146": "H145 1.28"}, "loewdin_charges_e": {"H145": 0.28, "Cl146": -0.19, "mean of all atoms": 0.05}, "homo_lumo_gap_eV": {"r²SCAN+rVV10": 7.77, "HSE06-D3(BJ)": 8.29}}]}, "structures": {"about": "Positions in Å of the reacting groups and the atoms that hold them, with the vacuum along +z. The slab is periodic in its plane, so two bonded atoms may be printed a cell apart. The minima and saddles are r²SCAN+rVV10's.", "the path's start": "Ge11 9.03 7.98 15.13; B12 11.11 8.02 14.65; Ge15 8.78 11.98 15.34; Ge16 11.28 11.94 15.33; Ge23 8.12 5.91 14.13; Ge27 8.09 10.00 14.08; Ge31 8.08 13.97 14.09; H145 8.21 11.99 16.76; Cl146 8.84 8.02 17.32", "the saddle": "Ge11 9.05 8.06 14.97; B12 11.11 8.01 14.73; Ge15 8.65 11.88 15.58; Ge16 11.08 11.91 14.97; Ge23 8.10 5.89 14.21; Ge27 8.13 10.09 13.95; Ge31 8.06 13.87 14.17; H145 8.52 10.43 16.85; Cl146 8.63 9.03 17.36", "the path's end": "Ge11 9.04 8.01 14.94; B12 11.07 8.00 14.68; Ge15 8.60 11.99 15.68; Ge16 11.00 11.94 14.93; Ge23 8.11 5.88 14.15; Ge27 8.11 10.11 14.10; Ge31 8.07 13.89 14.12; H145 8.33 10.38 17.44; Cl146 8.32 9.23 18.07"}, "run_times": ["relaxations with the learned potential PET-MAD and D3(BJ) (146 atoms): 58 s on 8 vCPUs (AMD EPYC).", "a run of our DFT code that needed more memory, 11 runs (144 to 146 atoms): 451 to 1,246 s each on 16 vCPUs (AMD EPYC, Intel Xeon).", "r²SCAN+rVV10 relaxation in our DFT code, with the learned potential PET-MAD choosing the steps, 6 runs (144 to 146 atoms): 201 to 537 s each on 32 vCPUs (AMD EPYC).", "r²SCAN+rVV10 single point in our DFT code, with a search for lower electronic states, 9 runs (144 to 146 atoms): 324 to 910 s each on 16 vCPUs (AMD EPYC).", "search for the step's paths with the learned potential PET-MAD and D3(BJ) (146 atoms): 586 s on 16 vCPUs (Intel Xeon).", "r²SCAN+rVV10 search for saddles and their ends in our DFT code, with the learned potential PET-MAD choosing the steps (146 atoms): 1,678 s on 32 vCPUs (AMD EPYC).", "r²SCAN+rVV10 relaxation of a molecule in our DFT code, with the learned potential PET-MAD choosing the steps (2 atoms): 23 s on 8 vCPUs (Intel Xeon).", "r²SCAN+rVV10 single point of a molecule in our DFT code, with a search for lower electronic states (2 atoms): 30 s on 8 vCPUs (Intel Xeon).", "rev-vdW-DF2 single point of a molecule in our DFT code, with a search for lower electronic states (2 atoms): 21 s on 8 vCPUs (AMD EPYC).", "RPBE single point of a molecule in our DFT code, with a search for lower electronic states (2 atoms): 12 s on 8 vCPUs (AMD EPYC).", "HSE06-D3(BJ) single point of a molecule in our DFT code, with a search for lower electronic states (2 atoms): 23 s on 8 vCPUs (AMD EPYC).", "rev-vdW-DF2 single point in our DFT code, with a search for lower electronic states (146 atoms): 381 s on 16 vCPUs (AMD EPYC).", "RPBE single point in our DFT code, with a search for lower electronic states (146 atoms): 276 s on 16 vCPUs (Intel Xeon).", "HSE06-D3(BJ) single point in our DFT code, with a search for lower electronic states (146 atoms): 37 s on one H200.", "rev-vdW-DF2 single points on 3 structures in our DFT code, with a search for lower electronic states (146 atoms): 1,622 s on 16 vCPUs (Intel Xeon).", "RPBE single points on 3 structures in our DFT code, with a search for lower electronic states (146 atoms): 972 s on 16 vCPUs (AMD EPYC).", "HSE06-D3(BJ) single points on 3 structures in our DFT code, with a search for lower electronic states (146 atoms): 108 s on one H200.", "r²SCAN+rVV10 force constants by finite differences in our DFT code, 4 runs (144 to 146 atoms): 1,278 to 2,315 s each on 32 vCPUs (AMD EPYC, Intel Xeon).", "r²SCAN+rVV10 force constants by finite differences in our DFT code (2 atoms): 45 s on 8 vCPUs (AMD EPYC)."]}